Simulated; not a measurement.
{"molecule": "AsOBr", "what": "The cross section and rate for the ionisation of bromooxoarsenic by electrons, with its polarisability, in the gas", "formula": "AsBrO", "about": "Each species is calculated as one molecule in vacuum, in its lowest form found. Molecules are chosen to fill series, and some have never been made.", "series": ["The ions of MOBr, in the gas", "The ions of As(O)X, in the gas", "The ions of AsOₙBr, in the gas", "The ions of AsOBrₙ, in the gas"], "method": {"structure": "The lowest form found of the neutral, a singlet, from starts that the learned potential OrbMol-v2 proposed. It was relaxed in ωB97X-D3(BJ), in PySCF.", "cross_section": "The binary-encounter-Bethe (BEB) model of Kim and Rudd (Phys. Rev. A 50, 3954), a formula with no fitted constant, on the binding and kinetic energies of Hartree–Fock orbitals from PySCF 2.15.1. Those are in def2-TZVP. The level with the largest share (70%) of the orbital that ωB97X-D3(BJ)'s ion lacks is moved to ωB97M-V's vertical ionisation energy, as is any that lies above that, and the others keep Hartree–Fock's energies, which are often too deep. The rates depend strongly on those levels, so they're rougher than the peak. It's the total over all the ions that a collision gives, but leaves out excitation followed by autoionisation. Orbitals of like energies are listed together. Atoms beyond Ne have that basis uncontracted, and SBKJC core potentials, after Huo and Kim (Chem. Phys. Lett. 319, 576). Ionisation from those cores is left out.", "on_G₀W₀'s_levels": "The same sum, on ωB97X-D3(BJ)'s orbitals in that basis, with their binding energies from PySCF's G₀W₀ (density-fitted, by analytic continuation), and with no level moved. Each estimates a band of the photoelectron spectrum, without spin–orbit coupling, though beyond about 20 eV a real band often breaks up into satellites. Levels that DFT puts deeper than 40 eV only keep DFT's energies, and are marked so. A level's make-up is Löwdin's, in the free atoms' orbitals.", "dipole_and_polarisability": "ωB97M-V without its VV10 term, in PySCF, with all electrons in x2c-TZVPPall and diffuse functions. The polarisability is the electronic part alone, from the dipole in small static fields."}, "checks_against_measurements": ["On 13 measured peak cross sections of main-group molecules (etchants, CO2 and halides of Si, Ga, Ge and Sn), BEB on Hartree–Fock's levels is off by a mean of 1.54 Å² (20.6%), and it misses the limits that were set beforehand (20% in values, 50% in their differences, and 85% of those with the right sign). Its mean signed error is -9.8%, and its largest is 3.71 Å². Its differences between related molecules are 38% off, and 10 of the 11 that are clearly not zero have the right sign. On those 13, BEB on G₀W₀'s levels is off by 22.7%, and misses the limits too. On 7 more (alcohols, oxides of nitrogen and C2H2), which are too few to judge, the two are off by 12.5% and 20.6%, or 16.1% and 19.5% with a rough value for SiMe4.", "The rates, and the cross sections away from the peak, aren't checked.", "On 240 measured photoelectron bands up to 20 eV, of 50 small closed-shell molecules with no metal (matched in order), G₀W₀ is off by a mean of 0.24 eV (1.6%) and at most 1.0 eV, which passes the limit of 3% that was set beforehand. On 58 measured first bands of closed shells, many with heavy atoms, G₀W₀ is off by a mean of 0.15 eV (1.3%) and at most 0.5 eV, which passes the limit of 3% that was set beforehand. Radicals' aren't checked.", "On 16 measured polarisabilities (of hydrides, halides, three metallocenes and OsO4), ωB97M-V is off by a mean of 0.31 Å³ (3.6%), which passes the limit of 6% that was set beforehand, as do its trends. It had no case like this one, so this counts as unchecked."], "vertical_ionisation_energy_eV": {"ωB97M-V": 10.59, "PBE0-D3(BJ)": 10.52, "r²SCAN-D4": 10.5, "B2GP-PLYP-D3(BJ)": 10.85, "CCSD(T)": 10.68}, "Hartree–Fock_orbitals_[binding_eV,kinetic_eV,electrons]": [[11.2, 28.0, 2, "moved to the ionisation energy"], [11.7, 24.3, 4], [13.8, 38.9, 2], [14.6, 43.8, 2], [15.4, 40.8, 2], [20.8, 29.0, 2], [28.6, 13.8, 2], [35.7, 68.3, 2], [560.0, 794.7, 2]], "BEB_cross_section_Å²": {"12 eV": 0.228, "15 eV": 1.31, "20 eV": 3.31, "30 eV": 5.93, "50 eV": 7.99, "70 eV": 8.36, "100 eV": 8.06, "200 eV": 6.3, "500 eV": 3.65, "1000 eV": 2.2}, "its_peak": {"eV": 70, "Å²": 8.36}, "BEB_rate_coefficient_for_Maxwellian_electrons_m³_per_s": {"kT = 2 eV": {"value": 1.9e-16, "with_the_methods'_highest_and_lowest_ionisation_energies": [1.7e-16, 1.9e-16]}, "kT = 3 eV": {"value": 1.7e-15, "with_the_methods'_highest_and_lowest_ionisation_energies": [1.6e-15, 1.7e-15]}, "kT = 5 eV": {"value": 1.1e-14, "with_the_methods'_highest_and_lowest_ionisation_energies": [1.1e-14, 1.2e-14]}, "kT = 10 eV": {"value": 6e-14, "with_the_methods'_highest_and_lowest_ionisation_energies": [5.9e-14, 6e-14]}}, "on_G₀W₀'s_levels": {"G₀W₀_levels_[binding_eV,kinetic_eV,electrons,make-up]": [[10.7, 37.9, 2, "40% O 2p, 37% Br 4p"], [11.1, 24.9, 4, "84% Br 4p"], [13.2, 40.4, 4, "56% O 2p, 27% As 4p"], [14.0, 38.1, 2, "45% O 2p, 28% Br 4p"], [18.8, 28.3, 2, "51% As 4s"], [24.6, 14.8, 2, "84% Br 4s"], [30.0, 66.6, 2, "70% O 2s"], [523.5, 793.9, 2, "100% O 1s", "DFT's"]], "BEB_cross_section_Å²": {"12 eV": 0.345, "15 eV": 1.64, "20 eV": 3.82, "30 eV": 6.68, "50 eV": 8.87, "70 eV": 9.22, "100 eV": 8.85, "200 eV": 6.88, "500 eV": 3.97, "1000 eV": 2.38}, "its_peak": {"eV": 69, "Å²": 9.22}, "BEB_rate_coefficient_for_Maxwellian_electrons_m³_per_s": {"kT = 2 eV": 2.3e-16, "kT = 3 eV": 2e-15, "kT = 5 eV": 1.3e-14, "kT = 10 eV": 6.8e-14}, "agreement": "Its first level, at 10.68 eV, is 1% above ωB97M-V's vertical ionisation energy without its spin–orbit shift. Its peak is 10% above that on Hartree–Fock's levels, and its rate at kT = 3 eV is 20% above theirs."}, "in_ωB97M-V": {"dipole_moment_D": 2.77, "mean_polarisability_Å³": 8.15}, "atoms_in_ωB97X-D3(BJ)_Å": "As 0.000 0.000 0.000; O 0.922 0.216 -1.288; Br 1.158 -1.464 1.407", "run_times": ["ωB97X-D3(BJ) relaxations of a neutral species, with its vibrations, and its single points in four functionals and with spin–orbit coupling, and its ions at that structure, its Hartree–Fock orbitals and its dipole in small fields, in PySCF (3 atoms): 277 s on 4 vCPUs (AMD EPYC).", "ωB97X-D3(BJ) single points of a neutral and its cation, with the neutral's Hartree–Fock orbitals and G0W0 levels, in PySCF (3 atoms): 36 s on 4 vCPUs (AMD EPYC)."]}